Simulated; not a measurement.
{"reaction": "Li(NEt2) → Li(NHEt) + C2H4", "what": "Loss of an alkene from NEt2 in (diethylamido)lithium, in the gas", "ligands": {"NEt2": "diethylamido", "NHEt": "ethylamido"}, "about": "Each species is calculated as one uncharged molecule in vacuum, in its lowest form found, whatever its form in a real solid, liquid or vapour. Molecules are chosen to fill series, and some have never been made.", "series": ["Loss of an alkene from NEt2 in M(NEt2), in the gas", "Loss of an alkene from X in LiX, in the gas"], "method": {"program": "The DFT code, in Gaussian basis sets, with all electrons and scalar relativity (X2C).", "structures": "Shapes, conformers and spins were searched with the learned potential OrbMol-v2. The lowest few of each spin were then relaxed in PBE0-D3(BJ), which also gave the harmonic vibrations. That used x2c-TZVPPall on C and H, and the energies' basis on other atoms.", "energies": "Single points on those structures, each with a search for lower electronic states, in x2c-TZVPPall (quadruple zeta from K on) with added diffuse functions, and with no counterpoise correction. Open shells are unrestricted, and so is a singlet where that lowers it. Each species has the spin that is lowest in ωB97M-V, which is the main method. ωB97M(2) is a double hybrid.", "CCSD(T)": "On restricted Hartree–Fock orbitals, in x2c-TZVPPall, plus MP2's change on going to x2c-QZVPPall with added diffuse functions. Hf to Hg instead have cc-pwCVTZ-PP and cc-pwCVQZ-PP, with core potentials. The valence is correlated, with any shells just under it, and the rest is frozen. It isn't extrapolated to a complete basis.", "thermal_terms": "An ideal gas at 1 bar, of rigid rotors with PBE0-D3(BJ)'s unscaled harmonic vibrations. The entropy of modes under about 100 cm⁻¹ is damped by Grimme's formula. Only one conformer counts, so entropies and free energies of floppy molecules are rough. All the methods share these terms, and the spin–orbit shift.", "charges_and_bond_orders": "Intrinsic charges and spin populations come from the DFT code's own form of intrinsic atomic orbitals, and bond orders are Wiberg–Mayer indices in similar orbitals.", "spin_orbit_coupling": "Only degenerate radicals' first-order lowering is counted, from their PBE0 orbitals, or for a free atom from the DFT code's built-in PBE atom."}, "check_against_measurements": "This kind of step is unchecked, as the check had no such case. On 16 measured enthalpies of reductive elimination (of H2, CH4, SiH4 or a halogen, mostly from groups 13 and 14), ωB97M-V is off by a mean of 11 kJ/mol (3.7%), and passes the marks that were set beforehand.", "check_of_the_search": "Of 139 random reactions that were searched again, with 2.5 times the effort and other random starts, 0 of 263 species and 2 of 32 saddles came out over 4 kJ/mol lower. The largest fall in a barrier was 41 kJ/mol (13%). The reaction enthalpies moved by a mean of 0.1 kJ/mol (0.04%). That leaves out 1 whose repeat hadn't ended.", "products_less_reactants": {"enthalpy_at_298_K_kJ_per_mol": {"ωB97M-V": 84.4, "PBE0-D3(BJ)": 100.9, "r²SCAN-D4": 92.2, "ωB97M(2)": 86.8, "CCSD(T)": 81.2}, "agreement": "The 5 values agree on its sign. They span 20 kJ/mol, or 23% of ωB97M-V's.", "its_parts_kJ_per_mol": {"ωB97M-V electronic energy": 93.2, "spin–orbit shift": 0.0, "PBE0-D3(BJ) zero-point energy": -12.2, "heating to 298 K": 3.5}, "PBE0-D3(BJ)_entropy_at_298_K_J_per_mol_K": 164, "ωB97M-V_Gibbs_energy_at_1_bar_kJ_per_mol": {"298 K": 35, "500 K": 1, "700 K": -33}, "D3(BJ)_dispersion's_part_of_PBE0's_value_kJ_per_mol": 8.9}, "barrier": {"path": "One step, in the reactant's spin, in which a hydrogen moves from the alkyl group's second carbon to the ligand's donor atom, whose bond to that group breaks. No other mechanism was searched, and one may be faster.", "no_result": "In 48 tries the learned potential OrbMol-v2 found no saddle point that joins these reactants and products. That doesn't show that there is none."}, "species": [{"species": "Li(NEt2)", "name": "(diethylamido)lithium", "formula": "C4H10LiN", "spin": "singlet", "starts_relaxed": {"by the learned potential": 32, "by DFT, until clearly higher": 1}, "in_PBE0-D3(BJ)": {"bonds_to_the_centre": [{"ligand": "NEt2", "count": 1, "distances_Å": {"Li–N": 1.752}, "bond_order": 0.3, "relaxed_force_constant_N_per_m": 179, "ligand's_intrinsic_charge_e": -0.88}], "centre's_charge_e": {"intrinsic": 0.88, "Bader": 0.9}, "dipole_moment_D": 4.89, "highest_filled_level_eV": -4.25, "orbital_gap_eV": 3.21, "zero_point_energy_kJ_per_mol": 358.8, "entropy_at_298_K_J_per_mol_K": 354, "strongest_harmonic_infrared_bands_[cm⁻¹,km/mol]": [[1218, 178], [1352, 102], [2867, 245], [2884, 320], [3065, 112]], "atoms_Å": "Li 0.000 0.000 0.000; C -2.244 -1.945 -0.011; C -1.717 -1.727 -1.417; N -0.637 -0.792 -1.428; C -0.139 -0.583 -2.750; C 1.007 0.411 -2.757; H -2.609 -1.003 0.414; H -1.453 -2.338 0.639; H -3.071 -2.657 0.015; H -1.419 -2.710 -1.833; H -2.560 -1.395 -2.056; H 0.216 -1.526 -3.214; H -0.926 -0.210 -3.437; H 1.837 0.046 -2.140; H 1.400 0.583 -3.761; H 0.679 1.380 -2.363"}}, {"species": "Li(NHEt)", "name": "(ethylamido)lithium", "formula": "C2H6LiN", "spin": "singlet", "starts_relaxed": {"by the learned potential": 24, "by DFT, until clearly higher": 2}, "in_PBE0-D3(BJ)": {"bonds_to_the_centre": [{"ligand": "NHEt", "count": 1, "distances_Å": {"Li–N": 1.741}, "bond_order": 0.34, "relaxed_force_constant_N_per_m": 187, "ligand's_intrinsic_charge_e": -0.89}], "centre's_charge_e": {"intrinsic": 0.89, "Bader": 0.9}, "dipole_moment_D": 4.62, "highest_filled_level_eV": -4.37, "orbital_gap_eV": 3.4, "zero_point_energy_kJ_per_mol": 212.4, "entropy_at_298_K_J_per_mol_K": 300, "strongest_harmonic_infrared_bands_[cm⁻¹,km/mol]": [[440, 119], [781, 80], [1266, 91], [2909, 225], [3052, 65]], "atoms_Å": "Li 0.000 0.000 0.000; C 0.297 -0.893 2.723; C 0.753 -1.998 1.786; N 0.616 -1.574 0.417; H -0.756 -0.644 2.536; H 0.384 -1.170 3.776; H 0.902 0.010 2.571; H 0.159 -2.899 2.023; H 1.792 -2.255 2.060; H 0.929 -2.318 -0.193"}}, {"species": "C2H4", "name": "ethylene", "formula": "C2H4", "smiles": "C=C", "spin": "singlet"}], "run_times": ["search over shapes, conformers and spins, with the learned potential OrbMol-v2, 3 runs (6 to 16 atoms): 14 to 48 s each on 4 vCPUs (AMD EPYC).", "PBE0-D3(BJ) relaxations and vibrations, in the DFT code, 3 runs (6 to 16 atoms): 10 to 121 s each on 4 vCPUs (AMD EPYC).", "single points in four functionals, with PBE0's charges and bond orders, in the DFT code, 3 runs (6 to 16 atoms): 17 to 160 s each on 4 vCPUs (AMD EPYC).", "CCSD(T) in a triple-zeta basis, and MP2 in a quadruple-zeta one, in the DFT code (16 atoms): 60 s on 16 vCPUs (AMD EPYC).", "CCSD(T) in a triple-zeta basis, and MP2 in a quadruple-zeta one, in the DFT code (10 atoms): 17 s on 8 vCPUs (AMD EPYC).", "CCSD(T) in a triple-zeta basis, and MP2 in a quadruple-zeta one, in the DFT code (6 atoms): 5 s on 4 vCPUs (AMD EPYC).", "search for the saddle point, with the learned potential OrbMol-v2 (16 atoms): 488 s on 4 vCPUs (AMD EPYC)."]}